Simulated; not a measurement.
{"molecule": "AlCl2(NCO)", "what": "The cross section and rate for the ionisation of dichloro(isocyanato)aluminium by electrons, with its polarisability, in the gas", "formula": "CAlCl2NO", "ligands": {"NCO": "isocyanato"}, "about": "Each species is calculated as one molecule in vacuum, in its lowest form found. Molecules are chosen to fill series, and some have never been made.", "series": ["The ions of MCl2(NCO), in the gas", "The ions of Al(NCO)X2, in the gas", "The ions of AlCl2X, in the gas", "The ions of AlClₙ(NCO), in the gas", "The ions of AlCl₃₋ₙ(NCO)ₙ, in the gas"], "method": {"structure": "The lowest form found of the neutral, a singlet, from starts that the learned potential OrbMol-v2 proposed. It was relaxed in ωB97X-D3(BJ), in PySCF.", "cross_section": "The binary-encounter-Bethe (BEB) model of Kim and Rudd (Phys. Rev. A 50, 3954), a formula with no fitted constant, on the binding and kinetic energies of Hartree–Fock orbitals from PySCF 2.15.1. Those are in def2-TZVP. The level with the largest share (96%) of the orbital that ωB97X-D3(BJ)'s ion lacks is moved to ωB97M-V's vertical ionisation energy, as is any that lies above that, and the others keep Hartree–Fock's energies, which are often too deep. The rates depend strongly on those levels, so they're rougher than the peak. It's the total over all the ions that a collision gives, but leaves out excitation followed by autoionisation. Orbitals of like energies are listed together. Atoms beyond Ne have that basis uncontracted, and SBKJC core potentials, after Huo and Kim (Chem. Phys. Lett. 319, 576). Ionisation from those cores is left out.", "on_G₀W₀'s_levels": "The same sum, on ωB97X-D3(BJ)'s orbitals in that basis, with their binding energies from PySCF's G₀W₀ (density-fitted, by analytic continuation), and with no level moved. Each estimates a band of the photoelectron spectrum, without spin–orbit coupling, though beyond about 20 eV a real band often breaks up into satellites. Levels that DFT puts deeper than 40 eV only keep DFT's energies, and are marked so. A level's make-up is Löwdin's, in the free atoms' orbitals.", "dipole_and_polarisability": "ωB97M-V without its VV10 term, in PySCF, with all electrons in x2c-TZVPPall and diffuse functions. The polarisability is the electronic part alone, from the dipole in small static fields."}, "checks_against_measurements": ["On 13 measured peak cross sections of main-group molecules (etchants, CO2 and halides of Si, Ga, Ge and Sn), BEB on Hartree–Fock's levels is off by a mean of 1.54 Å² (20.6%), and it misses the limits that were set beforehand (20% in values, 50% in their differences, and 85% of those with the right sign). Its mean signed error is -9.8%, and its largest is 3.71 Å². Its differences between related molecules are 38% off, and 10 of the 11 that are clearly not zero have the right sign. On those 13, BEB on G₀W₀'s levels is off by 22.7%, and misses the limits too. On 7 more (alcohols, oxides of nitrogen and C2H2), which are too few to judge, the two are off by 12.5% and 20.6%, or 16.1% and 19.5% with a rough value for SiMe4.", "The rates, and the cross sections away from the peak, aren't checked.", "On 240 measured photoelectron bands up to 20 eV, of 50 small closed-shell molecules with no metal (matched in order), G₀W₀ is off by a mean of 0.24 eV (1.6%) and at most 1.0 eV, which passes the limit of 3% that was set beforehand. On 58 measured first bands of closed shells, many with heavy atoms, G₀W₀ is off by a mean of 0.15 eV (1.3%) and at most 0.5 eV, which passes the limit of 3% that was set beforehand. Radicals' aren't checked.", "On 16 measured polarisabilities (of hydrides, halides, three metallocenes and OsO4), ωB97M-V is off by a mean of 0.31 Å³ (3.6%), which passes the limit of 6% that was set beforehand, as do its trends. It had no case like this one, so this counts as unchecked."], "vertical_ionisation_energy_eV": {"ωB97M-V": 11.41, "PBE0-D3(BJ)": 11.02, "r²SCAN-D4": 10.69, "B2GP-PLYP-D3(BJ)": 11.57, "CCSD(T)": 11.51}, "Hartree–Fock_orbitals_[binding_eV,kinetic_eV,electrons]": [[12.4, 43.2, 2, "moved to the ionisation energy"], [12.7, 47.0, 2], [13.1, 29.6, 2], [13.2, 22.7, 2], [13.7, 22.8, 4], [14.8, 24.0, 2], [15.9, 22.2, 2], [17.9, 46.1, 4], [19.8, 64.0, 2], [21.4, 52.4, 2], [30.0, 14.3, 4], [34.2, 59.3, 2], [40.1, 75.2, 2], [310.6, 435.9, 2], [424.1, 601.7, 2], [561.1, 794.4, 2]], "BEB_cross_section_Å²": {"12 eV": 0.0461, "15 eV": 0.921, "20 eV": 3.55, "30 eV": 7.55, "50 eV": 11.1, "70 eV": 11.9, "100 eV": 11.8, "200 eV": 9.46, "500 eV": 5.6, "1000 eV": 3.41}, "its_peak": {"eV": 78, "Å²": 12.0}, "BEB_rate_coefficient_for_Maxwellian_electrons_m³_per_s": {"kT = 2 eV": {"value": 1.2e-16, "with_the_methods'_highest_and_lowest_ionisation_energies": [1.2e-16, 1.5e-16]}, "kT = 3 eV": {"value": 1.4e-15, "with_the_methods'_highest_and_lowest_ionisation_energies": [1.4e-15, 1.6e-15]}, "kT = 5 eV": {"value": 1.2e-14, "with_the_methods'_highest_and_lowest_ionisation_energies": [1.2e-14, 1.3e-14]}, "kT = 10 eV": {"value": 7.3e-14, "with_the_methods'_highest_and_lowest_ionisation_energies": [7.3e-14, 7.5e-14]}}, "on_G₀W₀'s_levels": {"G₀W₀_levels_[binding_eV,kinetic_eV,electrons,make-up]": [[11.8, 49.3, 4, "50% N 2p, 33% O 2p"], [12.5, 28.1, 2, "82% Cl 3p"], [12.6, 23.0, 2, "99% Cl 3p"], [13.1, 22.7, 4, "88% Cl 3p"], [14.1, 24.1, 2, "86% Cl 3p"], [15.1, 23.5, 2, "75% Cl 3p"], [16.3, 45.5, 4, "40% O 2p, 38% C 2p"], [17.5, 68.3, 2, "63% O 2p"], [19.1, 48.2, 2, "51% N 2p"], [25.6, 14.4, 4, "84% Cl 3s"], [29.2, 60.7, 2, "46% N 2s, 26% C 2p"], [34.3, 76.4, 2, "55% O 2s"], [283.7, 435.2, 2, "99% C 1s", "DFT's"], [392.8, 601.2, 2, "99% N 1s", "DFT's"], [524.4, 793.7, 2, "100% O 1s", "DFT's"]], "BEB_cross_section_Å²": {"12 eV": 0.0302, "15 eV": 1.25, "20 eV": 4.29, "30 eV": 8.7, "50 eV": 12.4, "70 eV": 13.3, "100 eV": 13.0, "200 eV": 10.4, "500 eV": 6.1, "1000 eV": 3.7}, "its_peak": {"eV": 76, "Å²": 13.3}, "BEB_rate_coefficient_for_Maxwellian_electrons_m³_per_s": {"kT = 2 eV": 1.6e-16, "kT = 3 eV": 1.8e-15, "kT = 5 eV": 1.4e-14, "kT = 10 eV": 8.5e-14}, "agreement": "Its first level, at 11.66 eV, is 2% above ωB97M-V's vertical ionisation energy. Its peak is 11% above that on Hartree–Fock's levels, and its rate at kT = 3 eV is 25% above theirs."}, "in_ωB97M-V": {"dipole_moment_D": 0.84, "mean_polarisability_Å³": 10.5}, "atoms_in_ωB97X-D3(BJ)_Å": "Al 0.000 0.000 0.000; Cl -0.619 1.952 -0.281; Cl 1.814 -0.634 -0.760; O -2.374 -2.615 2.097; C -1.701 -1.875 1.501; N -1.009 -1.114 0.887", "run_times": ["ωB97X-D3(BJ) relaxations of a neutral species, with its vibrations, and its single points in four functionals and with spin–orbit coupling, and its ions at that structure, its Hartree–Fock orbitals and its dipole in small fields, in PySCF (6 atoms): 330 s on 4 vCPUs (AMD EPYC).", "ωB97X-D3(BJ) single points of a neutral and its cation, with the neutral's Hartree–Fock orbitals and G0W0 levels, in PySCF (6 atoms): 78 s on 4 vCPUs (Intel Xeon)."]}